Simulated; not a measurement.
{"property": "core-level binding energies and their shifts (XPS)", "surface": "β-Si₃N₄(10-10) with 4.5 NH₂ and 4.5 NH per nm²", "species": "BCl3 (boron trichloride), adsorbed whole. Its B is bonded to 1 N of the surface. It accepts 4 hydrogen bonds.", "structure_from": "r²SCAN+rVV10 in our DFT code relaxed it, after a search with a learned potential. It's the lowest structure found in which the adsorbate stays whole, and its reactions, which may lead lower, weren't searched for. In that functional it lies at -1.75 eV from the clean slab and the free adsorbate.", "series": ["Core levels after adsorption of BCl3 on NHx-ended silicon nitride, changing its form and face"], "slab": "The slab was cut from the bulk crystal, with six planes of Si. Its lowest layers are held at the bulk's places, and their cut bonds are capped with H. Its top was annealed with the learned potential PET-MAD-S 1.6, and r²SCAN+rVV10 then chose among several forms. Here its cell has 36 Si, 54 N, 30 H, B and 3 Cl in all, on 1.32 nm², which makes 0.76 of the added species per nm².", "definition": "A binding energy is the energy that takes one electron out of that atom's core shell, with the other electrons relaxed and the nuclei held, as in the main line of an X-ray photoelectron spectrum (XPS). It counts from the clean face's vacuum level, with the substrate's own lines held where they are on the clean face, as spectra are aligned in practice. A measured spectrum counts from the sample's Fermi level, and so lies several eV lower, so it's the distances between the lines here, the substrate's included, that compare with one. A shift is this line less the other, so that a positive one is a higher binding energy. Its initial-state part is the change in the depth of the shell's Kohn–Sham level without a hole, and its final-state part is the rest, which is negative where the hole is better screened. Satellites, multiplets and vibrations are left out.", "method": "Plane-wave PAW DFT in VASP 6.6.1, in r²SCAN, HSE06 and PBEsol, all on that one structure, with a cutoff of 450 eV, real-space projectors, Gaussian smearing of 0.05 eV, the Γ point, and the Coulomb kernel cut off across the vacuum. The PAW files are Si_GW, N_GW, H, B and Cl_GW. Each energy is the difference of two self-consistent total energies, with and without the hole (ΔSCF). The hole is spherical and has no spin, and the rest of the core is frozen. The runs have no spin. The electron leaves the slab. Our own classical correction turns the thin slab, with a hole in every cell, into a thick solid with one hole. It treats the hole as a charge in a layered dielectric (after Komsa and Pasquarello, Phys. Rev. Lett. 110, 095505, 2013), whose permittivity is the slab's own answer to a field in r²SCAN. With a hole the bands' fillings are held, with few or no empty bands, so VASP's warnings of too few bands and of their order are expected. The energy is minimised until a step gains under 3 meV, or for at most 16 steps (twice, if those still gain over 30), in PBEsol from the ground state's orbitals, and then in each other functional from the last one's. That aims at the state which grows out of the ground state, though where the hole pulls an empty level down, electrons can drift into it. Charges are Bader's, from critic2, and count the hole's own. They're only a rough guide to a shift, since a hole makes its atom's basin swell, and the border between two atoms of one element moves easily. So a species' gain of Bader electrons overstates what the hole draws from the slab, most of all where its atom is bonded to the surface. A bond here is a distance within about 0.4 Å of the sum of two covalent radii.", "scale": "The calculation gives only differences, so each functional is made to match one measured line of each element, which no shift depends on: B 1s at 199.98 eV in BCl3 gas (as given by Beach, 1985); Cl 2p3/2 at 207.39 eV in HCl gas (as given by Beach, 1985); N 1s at 405.52 eV in NH3 gas (as given by Jana and Herbert, 2023); Si 2p3/2 at 107.1 eV in SiH4 gas (our estimate from the 107.3 eV that Ozaki et al., 2016 give for Si 2p, which we take for the doublet's centre).", "known_errors": "Our lab check was on OH, water and small molecules on oxides, half of them on TiO₂. r²SCAN missed 14 measured shifts between two lines of one element in one sample by 0.30 eV on average, or 11% of their mean size (HSE06 by 0.31 eV and PBEsol by 0.29 eV), and by 1.1 at most, and had the right sign in 14 of the 14 of 0.2 eV or more. It missed 4 distances between lines of unlike elements by 0.34 eV on average, or 0.16% (HSE06 by 0.26 eV and PBEsol by 0.53 eV), and by 0.5 at most. That met our own marks. It had no case like this one, with such a species on this sort of substrate, so these values' errors may be larger. On the molecules by which we chose the PAW files, r²SCAN's shifts differed on average from those of all-electron PySCF, whose whole core relaxes, by 0.10 eV for B (3%; 5 molecules; 0.12 eV in the final-state part alone), 0.09 eV for Cl (3%; 7 molecules; 0.03 eV in the final-state part alone), 0.04 eV for N (1%; 8 molecules; 0.02 eV in the final-state part alone) and 0.18 eV for Si (7%; 6 molecules; 0.11 eV in the final-state part alone). In tests on a few insulators and semiconductors, a line moved by 0.03 eV on average and 0.16 at most with the holes twice as far apart, at the same coverage (21 holes, in PBEsol); by 0.03 eV on average and 0.10 at most with a thicker slab (9 holes, in PBEsol); by 0.01 eV on average and 0.08 at most with a finer k-mesh (15 holes, in PBEsol); by 0.03 eV on average and 0.13 at most with a cutoff of 600 eV and exact projectors (9 holes, in r²SCAN). Between our thin slabs of one compound, the distance of the substrate's own lines from each other varies by up to about 0.4 eV (0.7 in SrTiO₃). No shift of a surface species from a free molecule was checked against measurements, and such a one also has the error of the face's vacuum level. The lines are for this coverage, and include the field of the species in the other cells. In three PBEsol tests outside metals, a quarter of the coverage moved a line by 0.14 to 0.37 eV, or 14 to 27% of the species' change to the vacuum level. A line also depends on its structure: bonds 0.02 Å shorter moved one molecule's Hf 4f by 0.22 eV.", "substrate": {"about": "Its own lines are of a hole on one atom near the clean slab's middle, which is only 4 Å under its outermost atoms, moved by their initial-state shifts to the mean of that element's atoms there.", "binding_energy_eV": {"Si 2p3/2": {"r²SCAN": 105.57, "HSE06": 105.59, "PBEsol": 105.45}, "N 1s": {"r²SCAN": 401.35, "HSE06": 401.4, "PBEsol": 401.47}}, "electronic_permittivity_in_the_slab's_middle_in_r²SCAN": 3.7, "change_of_the_vacuum_level_from_the_clean_face's_in_r²SCAN_eV": 0.89}, "lines": [{"line": "B 1s", "atom": "B1", "which_is": "B in BCl3, bonded to 3 Cl, and to N of the surface", "atoms_like_it_with_itself": 1, "bond_lengths_ang": {"Cl": [1.85, 1.87, 1.87], "surface N": [1.58]}, "height_over_the_clean_face's_outermost_heavy_atom_ang": 1.1, "binding_energy_eV": {"r²SCAN": 197.09, "HSE06": 197.0, "PBEsol": 197.12}, "shifts": [{"from": "free BCl3's B bonded to 3 Cl", "eV": {"r²SCAN": -2.89, "HSE06": -2.98, "PBEsol": -2.86}, "initial-state_part_in_r²SCAN_eV": -1.57, "final-state_part_in_r²SCAN_eV": -1.32}], "in_r²SCAN": {"bader_charge_without_and_with_the_hole_e": [2.09, 0.74], "species'_gain_of_bader_electrons_with_the_hole": 0.58, "correction_for_the_hole's_images_already_included_eV": 2.5}}, {"line": "Cl 2p3/2", "atom": "Cl2", "which_is": "Cl in BCl3, bonded to B", "atoms_like_it_with_itself": 3, "bond_lengths_ang": {"B": [1.87]}, "hydrogen_bonds": ["accepted from N, 2.43 Å from the H", "accepted from N, 2.50 Å from the H"], "height_over_the_clean_face's_outermost_heavy_atom_ang": 0.9, "binding_energy_eV": {"r²SCAN": 203.62, "HSE06": 203.61, "PBEsol": 203.65}, "shifts": [{"from": "free BCl3's Cl bonded to B", "eV": {"r²SCAN": -3.25, "HSE06": -3.28, "PBEsol": -3.22}, "initial-state_part_in_r²SCAN_eV": -1.96, "final-state_part_in_r²SCAN_eV": -1.29}], "in_r²SCAN": {"bader_charge_without_and_with_the_hole_e": [-0.72, 0.02], "species'_gain_of_bader_electrons_with_the_hole": 0.13, "range_of_the_like_atoms'_initial-state_shifts_from_this_one_eV": [-0.31, 0.05], "correction_for_the_hole's_images_already_included_eV": 2.47}}, {"line": "N 1s", "atom": "N3", "which_is": "surface N bonded to 2 H and Si, and to B of the species", "atoms_like_it_with_itself": 1, "bond_lengths_ang": {"H": [1.03, 1.04], "Si": [1.84], "species B": [1.58]}, "hydrogen_bonds": ["donated to N, 1.95 Å from the H", "donated to N, 1.92 Å from the H"], "height_over_the_clean_face's_outermost_heavy_atom_ang": 0.1, "binding_energy_eV": {"r²SCAN": 403.78, "HSE06": 403.87, "PBEsol": 403.75}, "shifts": [{"from": "the substrate's own line", "eV": {"r²SCAN": 2.43, "HSE06": 2.46, "PBEsol": 2.28}, "initial-state_part_in_r²SCAN_eV": 1.82, "final-state_part_in_r²SCAN_eV": 0.61}], "in_r²SCAN": {"bader_charge_without_and_with_the_hole_e": [-1.81, -1.57], "correction_for_the_hole's_images_already_included_eV": 2.34}}], "agreement_of_the_functionals": {"shifts_whose_sign_they_agree_on": 3, "shifts_whose_sign_they_disagree_on": 0, "their_mean_span": "0.13 eV, or 4% of the shifts' mean size"}, "clean_face's_top_atoms'_binding_energies_in_r²SCAN_eV": ["N bonded to 2 H and Si, 0.0 Å deep: 402.44", "N bonded to H and 2 Si, 2.2 Å deep: 401.51", "N bonded to 3 Si, 2.4 Å deep: 401.51"], "structure": {"about": "In Å, with z along the outward normal. The atoms with lines are numbered, and the rest of the species and the slab's nearest atoms follow.", "cell_ang": [[11.558, 0.0, 0.0], [-1.572, 11.451, 0.0], [0.0, 0.0, 22.0]], "atoms": ["B1 0.00 0.00 0.00", "Cl2 1.84 -0.24 -0.22", "N3 -0.85 -0.88 -1.00", "Cl -0.35 1.83 -0.20", "Cl -0.50 -0.55 1.69", "H -0.58 -1.85 -0.77", "H -1.84 -0.71 -0.74", "Si -0.86 -0.86 -2.84", "H -2.66 1.22 -0.49", "H 0.45 2.50 -2.39", "H 2.49 0.71 -2.36", "H 1.46 -2.70 -0.41", "N -3.19 0.60 -1.10", "N 0.75 -1.25 -3.26", "N 0.88 -3.10 -1.13", "N -1.46 0.68 -3.26", "N -1.95 -2.06 -3.42", "N 0.34 2.79 -3.35", "N 2.53 0.88 -3.36", "Si 1.26 -2.84 -2.80", "Si -3.10 0.99 -2.79", "H 0.60 -4.04 -0.90", "H -1.49 4.22 -2.50"]}, "run_times": ["the ground state of a slab in VASP, in PBEsol and then r²SCAN and then HSE06, with its answer to a field (124 atoms): 802 s on 16 vCPUs (Intel Xeon).", "a core hole of a slab in VASP, in PBEsol and then r²SCAN and then HSE06, 3 runs (124 atoms): 393 to 537 s each on 16 vCPUs (AMD EPYC, Intel Xeon)."]}